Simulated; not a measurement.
{"formula": "Ce3MgAlS7", "space_group": "P6_3", "property": "lattice thermal conductivity", "of": {"temperature_K": 600}, "method": {"name": "the phonons' Boltzmann equation with three-phonon, four-phonon and isotope scattering but none by spins, and wave-like tunnelling between branches, on forces from r²SCAN", "program": "The DFT code, phono3py 4.13 and FourPhonon 1.3, with our own scripts for the force constants", "known_error": "In our test of r²SCAN near 300 K on 7 crystals with such strongly damped phonons, it was typically a factor of 1.4 from the measured value, and mostly too low. None of those was a metal or a magnet, or held hydrogen."}, "notes": ["The crystal is taken as perfectly ordered, and any mixing of its elements on one kind of site, as in a solid solution, would usually lower the conductivity, and greatly if their masses differ widely.", "The conductivity is a mean over directions, for the perfect lattice as it is at 0 K, whether or not that survives to this temperature.", "The force constants were fitted to the forces in 58 randomly displaced supercells, with Born charges found by perturbation theory with PBEsol+U, on the crystal as relaxed in that, with a U of 4 eV on Ce.", "The forces are those of the ferromagnetic state that was calculated, at 0 K. Heat that the spins carry is left out, and so is their scattering of phonons. That scattering would lower the lattice's part, above all where the spins are disordered. In our test at 300 K, MnF₂, MnO and MnTe, and NiO and Fe₂O₃ with a U, came out at 0.7 to 1.4 times their measured conductivities, but Cr₂O₃ at 3.4 times.", "The strongest bonds set the cubic forces' share, which says little of a loosely held atom.", "The carriers' medians are weighted by the heat that each mode carries, and that of the free path needn't be the product of the other two. These medians follow whichever modes still carry the heat, so more scattering can raise them.", "Branches are counted from the lowest at each wavevector.", "The phonons' mesh has 225 wavevectors, and a listed mode's share of the heat is that of all its equivalent wavevectors together. The modes nearest Γ also stand for the longer waves that the mesh misses, so their shares, and those of the lowest frequencies, depend on the mesh.", "Tunnelling between branches is in the conductivity, and is left out of the shares of the heat and of the medians.", "An element's sites are numbered in the order in which the structure lists them.", "The heat capacity and the diffusivity too are the vibrations' alone.", "Wavevectors q are in the reciprocal axes of the conventional cell.", "The remaining notes are on the crystal's structure and ground state.", "r²SCAN leaves the 4f electron of trivalent Ce at the Fermi level, which can make an insulator a metal. A partly filled 4f shell has several states in r²SCAN, and a calculation can end in one that is up to 0.1 eV per atom above the lowest.", "r²SCAN can choose the wrong magnetic order, or give one to a crystal that really has none."], "caution": "Some of these results are doubtful; see the notes after them.", "values": {"conductivity_W_per_m_K": 1.1, "conductivity_by_axis_W_per_m_K": {"a": 0.91, "b": 0.91, "c": 1.4}, "isotopically_pure_conductivity_W_per_m_K": 1.1, "conductivity_in_100_nm_grains_W_per_m_K": 0.9, "conductivity_by_axis_within_one_100_nm_grain_W_per_m_K": {"a": 0.76, "b": 0.76, "c": 1.2}, "frequency_below_which_heat_is_carried_in_100_nm_grains_cm-1": {"50%": 40, "90%": 164}, "percent_of_heat_by_the_lowest_three_branches_in_100_nm_grains": 69, "lattice_thermal_diffusivity_mm2_per_s": 0.6, "isochoric_heat_capacity_MJ_per_m3_K": 1.78, "heat_carriers": {"median_free_path_nm": 20, "median_speed_km_per_s": 2.4, "median_lifetime_ps": 6.6, "percent_of_heat_capacity_that_carries_half_the_heat": 0.39}, "frequency_below_which_heat_is_carried_cm-1": {"50%": 37, "90%": 126}, "percent_of_heat_by_frequency_cm-1": {"0 to 25": 25, "25 to 50": 47, "50 to 75": 11, "75 to 100": 3, "100 to 125": 4, "125 to 150": 2, "150 to 175": 2, "175 to 200": 1, "200 to 225": 1, "over 225": 4}, "percent_of_heat_by_branch": {"1": 28, "2": 24, "3": 23, "4": 2, "5": 2, "6": 2, "7 to 72": 19}, "modes_that_carry_the_most_heat": [{"branch": 1, "at": "q = (1/5, 0, 1/9)", "equivalent_wavevectors": 12, "frequency_cm-1": 23, "speed_km_per_s": 2.3, "lifetime_ps": 17, "percent_of_heat": 7.5}, {"branch": 3, "at": "q = (1/5, 0, 1/9)", "equivalent_wavevectors": 12, "frequency_cm-1": 47, "speed_km_per_s": 4.0, "lifetime_ps": 5.2, "percent_of_heat": 7.1}, {"branch": 3, "at": "q = (1/5, 0, 0)", "equivalent_wavevectors": 6, "frequency_cm-1": 37, "speed_km_per_s": 4.2, "lifetime_ps": 8.0, "percent_of_heat": 7.0}, {"branch": 3, "at": "q = (0, 0, 1/9)", "equivalent_wavevectors": 2, "frequency_cm-1": 27, "speed_km_per_s": 4.3, "lifetime_ps": 26, "percent_of_heat": 6.6}, {"branch": 2, "at": "q = (1/5, 0, 0)", "equivalent_wavevectors": 6, "frequency_cm-1": 23, "speed_km_per_s": 2.8, "lifetime_ps": 16, "percent_of_heat": 6.4}, {"branch": 1, "at": "q = (1/5, 0, 0)", "equivalent_wavevectors": 6, "frequency_cm-1": 22, "speed_km_per_s": 2.8, "lifetime_ps": 16, "percent_of_heat": 6.3}, {"branch": 2, "at": "q = (1/5, 0, 1/9)", "equivalent_wavevectors": 12, "frequency_cm-1": 28, "speed_km_per_s": 2.6, "lifetime_ps": 10, "percent_of_heat": 5.7}, {"branch": 1, "at": "q = (1/5, 0, 2/9)", "equivalent_wavevectors": 12, "frequency_cm-1": 35, "speed_km_per_s": 2.4, "lifetime_ps": 8.4, "percent_of_heat": 3.1}], "heat_capacity_weighted_anharmonic_linewidth_percent_of_frequency": 4.7, "cubic_forces_at_classical_thermal_displacements_percent_of_harmonic": 25, "four_phonon_percent_of_heat_carrying_phonons_scattering": 9, "tunnelling_percent_of_conductivity": 28}, "structure": {"cell": {"a": 10.133, "c": 6.116}, "sites": [["Ce", "6c", 0.1421, 0.3767, 0], ["Mg", "2a", 0, 0, 0.2965], ["Al", "2b", "1/3", "2/3", 0.42], ["S", "2b", "1/3", "2/3", 0.7839], ["S", "6c", 0.0918, 0.2361, 0.5537], ["S", "6c", 0.1008, 0.5809, 0.2723]], "relaxed_in": "r²SCAN", "starting_structure": "a calculated one from the Materials Project"}, "ground_state": {"method": "r²SCAN", "program": "dft", "energy_above_hull_meV_per_atom": 0, "magnetic_order": "ferromagnetic", "kind_of_order_is_decided_in_this_method": false}, "notes_on_the_results": {"notes": ["The conductivity would be 8% higher without four-phonon scattering, and unchanged in the relaxation-time approximation.", "Our own correction for the longest sound waves, which phono3py's mesh samples poorly, gives 14% of the conductivity.", "The grains' walls are taken to scatter every phonon. The conductivity in grains includes 0.30 W/(m K) of tunnelling, which was calculated again with the walls' scattering added to the modes' widths. The values by axis within one grain include tunnelling.", "Tunnelling isn't calculated again for the mean values without four-phonon scattering and with one isotope of each element, but is held at 0.30 W/(m K).", "By the fitted force constants, the lowest optical mode at Γ is 51 cm⁻¹, moving the atoms mostly perpendicular to c, with 85% of its kinetic energy on Ce and 14% on S; and the lowest mode of the waves that double the cell, at M, is 43 cm⁻¹, moving the atoms mostly perpendicular to c, with 78% of its kinetic energy on Ce and 19% on S (10% on S3). A mode can be low because its atoms are heavy, so these shares needn't show which atom is held most loosely.", "At 600 K its phonons are strongly damped. Heat then also shifts their frequencies, which is left out, and can change the value by a third or more.", "The fitted force constants give no imaginary phonon.", "Its stability wasn't tested further by a spectrum from frozen waves.", "The remaining notes are on the crystal's structure and ground state.", "The magnetic order is undecided, since the runs disagree on how the lowest states rank.", "Beside the open 4f shell of trivalent Ce, the gap in r²SCAN usually opens at the 4f levels, and one of this size was typically a third of HSE06's in our tests."]}, "run_times": {"this_property": ["Drawing of randomly displaced supercells: 2 s on 4 vCPUs (AMD EPYC).", "r²SCAN single point, 62 runs (spin-polarised): from 1.9 min (72 atoms, 3 k-points) to 26 min (120 atoms, 12 k-points) on 16 vCPUs, summing to 6.0 h.", "PBEsol+U single point, with its SCF unconverged (24 atoms, 36 k-points, spin-polarised): 14 min on 4 vCPUs (AMD EPYC).", "PBEsol+U single point, 2 runs (24 atoms, spin-polarised): 1.7 min (96 k-points) and 7.8 min (36 k-points) on 16 vCPUs (AMD EPYC).", "PBEsol+U single point, 3 runs (24 atoms, spin-polarised): from 34 s (12 k-points, light settings) to 1.7 min (36 k-points) on 4 vCPUs (AMD EPYC), summing to 2.9 min.", "PBEsol+U search for the lowest filling of the orbitals, 2 runs (24 atoms, 12 k-points, spin-polarised, light settings): 2.5 to 6.9 min each on 4 vCPUs (AMD EPYC).", "PBEsol+U relaxation (24 atoms, 36 k-points, spin-polarised, 7 steps): 4.3 min on 16 vCPUs (AMD EPYC).", "PBEsol+U single point with band energies, 2 runs (24 atoms, 96 k-points, spin-polarised): 69 s (bands at 36 k-points) and 71 s (bands at 18 k-points) on 16 vCPUs (AMD EPYC).", "PBEsol+U DFPT permittivity and Born charges with their ground state (24 atoms, 45 k-points, 96-point k-mesh for the field's response in a reduced basis, spin-polarised): 8.3 min on 16 vCPUs (AMD EPYC).", "phono3py and FourPhonon, phonon Boltzmann transport with three-phonon scattering and randomly sampled four-phonon processes, after a fit of force constants to given forces (24 atoms, 225 three-phonon q-points): 3.3 min on 16 vCPUs (AMD EPYC).", "Together these used 105 vCPU-hours."]}}